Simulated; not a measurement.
{"formula": "YIrGa4", "space_group": "Cmcm", "property": "optical response and colour of a metal", "method": {"name": "r²SCAN", "program": "dft", "known_error": "In our tests on 21 metals, its reflectance near 633 nm missed the measured one by 4 percentage points in the median, but by 19 to 28 in copper, TiN and AuAl₂, and in an earlier test by 38 in VN."}, "notes": ["The spectrum is that of independent particles, without local fields or spin–orbit coupling. The free electrons' damping isn't calculated, but taken as 0.1 eV. The transitions between bands are smeared by 0.1 eV, and their lifetimes, which would smooth peaks and dips, are left out.", "A reflectance is a flat surface's at normal incidence, and the colour is that of its mirror reflection in daylight. They and ε are means over polarisations. The film is free-standing and has that mean ε, and the sunlight is AM1.5G. The sphere is far smaller than the wavelength, and a value for a range is a mean over photon energy.", "The lowest plasmon is taken as the first energy at which ε₁ rises through zero with an ε₂ under 2, or under 5 if that zero is sharp. The strongest peak of energy loss can lie far higher. Over 8 eV ε₁ often grazes zero, so the plasmon can be many eV wide, and another zero could have counted. Its energy hasn't been tested against measurement."], "values": {"unscreened_plasma_energy_of_free_electrons_eV": 4.7, "least_unscreened_plasma_energy_over_polarisations_eV": 3.46, "polarisation_of_plasmon_and_onset": "along a", "lowest_plasmon_eV": 14.93, "interband_onset_eV": null, "reflectance_percent": {"450 nm": 55, "550 nm": 58, "633 nm": 58, "650 nm": 58}, "permittivity_at_633_nm": {"ε1": -1.6, "ε2": 24}, "interband_ε2": {"0.5 eV": 48, "0.75 eV": 44, "1 eV": 44, "1.25 eV": 34, "1.5 eV": 29, "2 eV": 23, "3 eV": 17, "5 eV": 7.6}, "plasmonic_quality_−ε1/ε2_at_633_nm": 0.07, "colour_CIELAB": {"L*": 81, "a*": -1, "b*": 3, "C*": 3}, "sunlight_absorbed_by_an_opaque_piece_percent": 38, "daylight_through_a_10_nm_film_percent": 20, "width_of_hyperbolic_range_eV": 0.0, "absorption_of_a_small_sphere_in_water_um2_per_um3": {"400 to 700 nm": 13, "700 to 1350 nm": 4.5}, "mean_interband_ε2_from_800_to_2500_nm": 39}, "structure": {"cell": {"a": 4.217, "b": 15.465, "c": 6.6}, "sites": [["Y", "4c", 0, 0.3754, 0.25], ["Ir", "4c", 0, 0.7199, 0.25], ["Ga", "4a", 0, 0, 0], ["Ga", "4c", 0, 0.5625, 0.25], ["Ga", "8f", 0, 0.1808, 0.0493]], "relaxed_in": "r²SCAN", "starting_structure": "a calculated one from the Open Quantum Materials Database"}, "ground_state": {"method": "r²SCAN", "program": "dft", "energy_above_hull_meV_per_atom": 63, "magnetic_order": "none"}, "notes_on_the_results": {"notes": ["The free electrons' plasma energy is 4.70 eV (5.9 along a, 3.5 along b and 4.4 along c). The plasmon is given for light polarised along a, where the crystal conducts best. With the transitions between bands, the lowest plasmon lies at 14.93 eV, where that polarisation's ε₁ rises through zero and ε₂, with the free electrons' part, is 0.60.", "For light polarised along a, the ε₂ of the transitions between bands is already over 1 at 0.3 eV, the lowest energy that is looked at, so no onset is given. A clear window, in which it stays under 1 just above the plasmon, is looked for only where the plasmon lies under 5 eV.", "At 633 nm, by axis, ε is −7.9 + 26i along a, 6.9 + 21i along b and −3.7 + 25i along c. Depending on the polarisation, it reflects 64% along a, 50% along b and 60% along c, a contrast of 14 points.", "The absorption of a small sphere of it in water has no strong, clear peak between 0.5 and 5 eV, but rises to 70 μm² per μm³ by 5 eV. The sphere's plasmon needs ε₁ near −3.5 and a small ε₂.", "From 1.64 eV to 2.87 eV, ε₁ is negative for one polarisation and positive for another, and that is the widest of several such stretches. But to count as hyperbolic it has to be larger in size than ε₂ in both, and no such range is 0.05 eV wide. Within that stretch it comes nearest at 2.04 eV, where ε is −9.0 + 24i along a, 7.8 + 22i along b and −4.8 + 24i along c."]}, "run_times": {"this_property": ["r²SCAN single point with independent-particle optics (12 atoms, 320 k-points, 80-point k-mesh for the optics, 166 bands, k·p interpolation between the k-points): 2.0 min on 4 vCPUs (AMD EPYC)."]}}